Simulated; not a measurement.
{"formula": "PuTcB4", "space_group": "Pbam", "property": "altermagnetism and spin splitting", "method": {"name": "r²SCAN", "program": "dft", "known_error": "Its classing of a given order agreed with a second analysis for all 137 antiferromagnets in our tests, so it is as sure as the calculated order and structure."}, "notes": ["These values belong to the calculated collinear order, which may well not be the real one, and another order would have others.", "The values leave out spin–orbit coupling.", "The remaining notes are on the crystal's structure and ground state.", "A partly filled 5f shell has several states in r²SCAN, and a calculation can end in one that is up to 0.1 eV per atom above the lowest, with another gap and another ranking of the magnetic orders. In our tests, r²SCAN's volumes for metals with moments on plutonium ran from 6% too small to 10% too large.", "The moments on plutonium are the spins alone, without the orbital moment, which opposes the spin and is usually as large or larger. The real moments on plutonium, and their order, may be quite different, and in many such metals they vanish. With five 5f electrons plutonium's real moment is about 1 μB at most, and with six it is zero, so a larger spin here doesn't mean a larger real moment.", "DFT can miss strong correlation in the 5f bands of plutonium, so the real states at the Fermi level may be quite different.", "r²SCAN can give a metal moments that are too large, or that the real one lacks, and can choose the wrong order."], "structure": {"cell": {"a": 5.971, "b": 11.562, "c": 3.613}, "sites": [["Pu", "4g", 0.1252, 0.1506, 0], ["Tc", "4g", 0.1331, 0.4095, 0], ["B", "4h", 0.0235, 0.6915, 0.5], ["B", "4h", 0.1126, 0.5469, 0.5], ["B", "4h", 0.1372, 0.9688, 0.5], ["B", "4h", 0.2129, 0.8151, 0.5]], "relaxed_in": "r²SCAN", "starting_structure": "a calculated one from the Materials Project"}, "values": {"is_altermagnet": false, "largest_spin_moment_within_a_sphere_μB": 4.18, "best_other_order_less_best_altermagnet_meV_per_magnetic_atom": -61}, "ground_state": {"method": "r²SCAN", "program": "dft", "energy_above_hull_meV_per_atom": 0, "magnetic_order": "antiferromagnetic"}, "notes_on_the_results": {"notes": ["In the calculated order, spins are opposed in all of the Pu–Pu pairs at 3.61 Å and in all at 3.77 Å. The real crystal's pattern can be another.", "It isn't an altermagnet, since a translation takes one spin's atoms to the other's, which makes the two spins' bands the same at every k-point. Of the orders that were searched, the best altermagnet lies 61 meV per Pu higher. That compares the best order of each sort on the structure and k-points of the search's rougher runs, and so leaves out what each gains by relaxing."]}}